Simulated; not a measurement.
{"formula": "TaNiB2", "space_group": "Pnma", "property": "Raman spectrum", "method": {"name": "harmonic modes at Γ, from force constants by perturbation theory in r²SCAN", "program": "The DFT code, with our own scripts for the modes and their symmetries", "known_error": "In our tests on 8 metals, half of 23 measured Raman lines were met within 2.1%, but three were 13 to 15% off."}, "notes": ["Only a few kinds of bond are examined in naming a mode's motion, so it may also stretch others.", "The lines' areas aren't calculated.", "The k-points can move a metal's low modes far: in our tests a denser mesh raised one by half in one metal, and made a large imaginary one real in another.", "The values leave out spin–orbit coupling."], "caution": "Some of these results are doubtful; see the notes after them.", "structure": {"cell": {"a": 5.992, "b": 3.108, "c": 8.132}, "sites": [["Ta", "4c", 0.133, 0.25, 0.1327], ["Ni", "4c", 0.0005, 0.25, 0.6159], ["B", "4c", 0.1715, 0.25, 0.8318], ["B", "4c", 0.241, 0.25, 0.4243]], "relaxed_in": "r²SCAN", "starting_structure": "a measured one from the Crystallography Open Database"}, "values": {"lines_allowed_by_symmetry": 24, "strongest_line_cm-1": null, "strongest_line_percent_of_area": null, "strongest_line_efficiency_1e-9_per_cm_per_sr": null, "total_efficiency_1e-9_per_cm_per_sr": null, "lines": [{"frequency_cm-1": 114, "symmetry": "Ag", "kinetic_energy_and_motion": "Ta 81%, Ni 15%"}, {"frequency_cm-1": 138, "symmetry": "B2g", "kinetic_energy_and_motion": "Ta 96%"}, {"frequency_cm-1": 145, "symmetry": "B1g", "kinetic_energy_and_motion": "Ta 95%"}, {"frequency_cm-1": 156, "symmetry": "Ag", "kinetic_energy_and_motion": "Ta 96%"}, {"frequency_cm-1": 157, "symmetry": "B3g", "kinetic_energy_and_motion": "Ta 97%"}, {"frequency_cm-1": 178, "symmetry": "B2g", "kinetic_energy_and_motion": "Ta 97%"}, {"frequency_cm-1": 236, "symmetry": "Ag", "kinetic_energy_and_motion": "Ni 78%, Ta 18%"}, {"frequency_cm-1": 248, "symmetry": "B1g", "kinetic_energy_and_motion": "Ni 95%"}, {"frequency_cm-1": 251, "symmetry": "B3g", "kinetic_energy_and_motion": "Ni 97%"}, {"frequency_cm-1": 261, "symmetry": "B2g", "kinetic_energy_and_motion": "Ni 94%"}, {"frequency_cm-1": 302, "symmetry": "Ag", "kinetic_energy_and_motion": "Ni 93%"}, {"frequency_cm-1": 310, "symmetry": "B2g", "kinetic_energy_and_motion": "Ni 96%"}, {"frequency_cm-1": 437, "symmetry": "B1g", "kinetic_energy_and_motion": "B 98%"}, {"frequency_cm-1": 444, "symmetry": "B3g", "kinetic_energy_and_motion": "B 99%"}, {"frequency_cm-1": 506, "symmetry": "Ag", "kinetic_energy_and_motion": "B 92%"}, {"frequency_cm-1": 548, "symmetry": "B2g", "kinetic_energy_and_motion": "B 99%"}, {"frequency_cm-1": 550, "symmetry": "B2g", "kinetic_energy_and_motion": "B 99%"}, {"frequency_cm-1": 554, "symmetry": "Ag", "kinetic_energy_and_motion": "B 99%"}, {"frequency_cm-1": 589, "symmetry": "Ag", "kinetic_energy_and_motion": "B 94%"}, {"frequency_cm-1": 596, "symmetry": "B2g", "kinetic_energy_and_motion": "B 98%"}, {"frequency_cm-1": 729, "symmetry": "B2g", "kinetic_energy_and_motion": "B 98%"}, {"frequency_cm-1": 731, "symmetry": "Ag", "kinetic_energy_and_motion": "B 97%"}, {"frequency_cm-1": 748, "symmetry": "B3g", "kinetic_energy_and_motion": "B 100%; stretches B–B"}, {"frequency_cm-1": 758, "symmetry": "B1g", "kinetic_energy_and_motion": "B 100%; stretches B–B"}], "optical_modes_by_where_symmetry_allows_them": {"Raman": "8Ag + 4B1g + 8B2g + 4B3g", "infrared": "7B1u + 3B2u + 7B3u", "neither Raman nor infrared": "4Au"}}, "ground_state": {"method": "r²SCAN", "program": "dft", "energy_above_hull_meV_per_atom": 0, "magnetic_order": "none"}, "notes_on_the_results": {"notes": ["In r²SCAN the crystal has no gap, so any laser would be in resonance.", "A separate calculation of its harmonic spectrum, by frozen waves, found no imaginary mode at its own wavevectors."]}, "run_times": {"this_property": ["r²SCAN DFPT Γ-point phonons with their ground state (16 atoms, 576 k-points): 37 min on 16 vCPUs (Intel Xeon)."]}}